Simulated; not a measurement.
{"formula": "AgOs(PO4)2", "space_group": "C2/m", "property": "magnetic ordering temperature, exchange couplings and magnons", "method": {"name": "r²SCAN fit to collinear orders' energies, with a classical Monte Carlo", "program": "The DFT code and UppASD 6.0.2", "known_error": "On insulators in our tests, it came within a quarter of the measured ordering temperature for 8 of 17, and was mostly too high."}, "notes": ["These values belong to the calculated collinear order, which may well not be the real one, and another order would have others.", "The couplings are from the energies of collinear orders, with the relaxed crystal held. 10 runs were made, in cells of up to 24 atoms. The k-meshes have 60 to 72 points. The order's distortion, which is averaged out of the structure, is left out of these runs too. It lowers the calculated order, so the model can understate that order's stability and its ordering temperature.", "They are fitted to E = −Σ J e·e over pairs of unit vectors, so a positive J favours parallel spins. There are 5 couplings, out to 9.2 Å, which take in those of longer bonds. The fit has no separate term for 2 bonds within that reach, the shortest at 8.12 Å, so their couplings are either missing or taken in by others. They have as many terms as there are energies, so nothing tests the fit.", "The model leaves out anisotropy, which can hold a collinear order against a small gain.", "The Curie–Weiss temperature is much rougher than an ordering temperature, and can have the wrong sign where couplings compete.", "A coupling's neighbours are the number of such pairs that an atom of its first site has, on average.", "With the same couplings, quantum spins S would have mean-field and Curie–Weiss temperatures (S + 1)/S times as large as these classical ones.", "The values leave out spin–orbit coupling.", "The remaining notes are on the crystal's structure and ground state.", "The magnetic orders were compared without spin–orbit coupling, which is strong on Os, and can change which is lowest.", "r²SCAN can choose the wrong magnetic order, or give one to a crystal that really has none."], "caution": "Some of these results are doubtful; see the notes after them.", "values": {"neel_temperature_K": null, "mean_field_temperature_K": null, "curie_weiss_temperature_K": -302, "model_keeps_the_order": false, "magnon_bandwidth_meV": null, "mean_spins_with_what_they_induce_μB": {"Os": 3.0}, "chief_couplings": [{"pair": "Os–Os", "distance_Å": 4.82, "neighbours": 4, "spins": "half opposed", "J_meV": -5.2}, {"pair": "Os–Os", "distance_Å": 5.2, "neighbours": 2, "spins": "opposed", "J_meV": -28.7}, {"pair": "Os–Os", "distance_Å": 7.63, "neighbours": 2, "spins": "opposed", "J_meV": -0.02}, {"pair": "Os–Os", "distance_Å": 8.76, "neighbours": 4, "spins": "half opposed", "J_meV": 0.07}, {"pair": "Os–Os", "distance_Å": 9.24, "neighbours": 4, "spins": "parallel", "J_meV": 0.02}]}, "structure": {"cell": {"a": 8.121, "b": 5.203, "c": 7.632, "beta": 94.47}, "sites": [["Ag", "2a", 0, 0, 0], ["Os", "2c", 0, 0, 0.5], ["P", "4i", 0.3394, 0, 0.2913], ["O", "4i", 0.2285, 0, 0.4482], ["O", "4i", 0.254, 0, 0.1129], ["O", "8j", 0.0454, 0.2602, 0.6818]], "relaxed_in": "r²SCAN", "starting_structure": "a calculated one from the Alexandria database"}, "ground_state": {"method": "r²SCAN", "program": "dft", "energy_above_hull_meV_per_atom": 26, "magnetic_order": "antiferromagnetic"}, "notes_on_the_results": {"notes": ["All of one atom's couplings add up to: Os +57.5 meV. In such a sum each counts as positive where it favours this order. In the model, parallel spins lie 68 meV per spin above this order, with the structure held.", "Cooled in UppASD, the model ends in a spiral or canted state, 0.49 meV per spin below this order. That gain is 1.7% of the cooled state's energy. In that state the Os–Os pairs at 4.82 Å that are parallel in this order have a mean cosine of −0.06, and the Os–Os pairs at 4.82 Å that are opposed in this order have a mean cosine of −0.13.", "In a classical Monte Carlo (UppASD) the cooled state orders at 29 K, against 225 K in mean field. Since that state isn't the collinear order that was calculated, neither of its temperatures is given as a value. In one direction its order has next to no stiffness, since its layers or chains are hardly coupled or since couplings cancel, and a lone layer or chain of such spins never quite orders. So the Monte Carlo's figure is only an estimate: the temperature at which the order spreads across the finite sample that was simulated, or across one of its layers. Whether and where the real crystal orders would depend on its anisotropy and on quantum fluctuations, which are left out.", "The remaining notes are on the crystal's structure and ground state.", "In its magnetic order, a distortion strains the crystal by up to 0.5% and shifts atoms by up to 0.07 Å, which is averaged out in the structure that is given.", "Without a U, the gap in r²SCAN of a compound with moments on an open d shell can be several times too narrow."]}, "run_times": {"this_property": ["r²SCAN single point, 10 runs (24 atoms, spin-polarised): from 11 s (72 k-points) to 25 s (60 k-points) on 16 vCPUs (Intel Xeon), summing to 2.9 min.", "UppASD, classical Heisenberg Monte Carlo temperature scan with the model's ground state (2 spins and 16 couplings per cell, supercells of some thousands of spins): 59 s on 16 vCPUs (AMD EPYC).", "Together these used 61 vCPU-minutes."]}}